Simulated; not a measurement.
{"formula": "Au2Al", "space_group": "I4/mmm", "property": "optical response and colour of a metal", "method": {"name": "r²SCAN", "program": "dft", "known_error": "In our tests on 21 metals, its reflectance near 633 nm missed the measured one by 4 percentage points in the median, but by 19 to 28 in copper, TiN and AuAl₂, and in an earlier test by 38 in VN."}, "notes": ["The spectrum is that of independent particles, without local fields or spin–orbit coupling. The free electrons' damping isn't calculated, but taken as 0.1 eV. The transitions between bands are smeared by 0.1 eV, and their lifetimes, which would smooth peaks and dips, are left out.", "A reflectance is a flat surface's at normal incidence, and the colour is that of its mirror reflection in daylight. They and ε are means over polarisations. The film is free-standing and has that mean ε, and the sunlight is AM1.5G. The sphere is far smaller than the wavelength, and a value for a range is a mean over photon energy. The dip is the lowest clear local minimum from 390 to 750 nm, and its place is only rough.", "r²SCAN puts the filled d bands of Au too high, so any transitions from them begin too low, in a true metal by some tenths of an eV.", "The lowest plasmon is taken as the first energy at which ε₁ rises through zero with an ε₂ under 2, or under 5 if that zero is sharp. The strongest peak of energy loss can lie far higher. Over 8 eV ε₁ often grazes zero, so the plasmon can be many eV wide, and another zero could have counted. Its energy hasn't been tested against measurement.", "The remaining notes are on the crystal's structure and ground state.", "A real form can lie above another if it is made at high pressure or temperature. DFT can also misrank two forms, as r²SCAN puts rutile above anatase, and hcp Co above bcc."], "structure": {"cell": {"a": 3.336, "c": 8.829}, "sites": [["Au", "4e", 0, 0, 0.3441], ["Al", "2a", 0, 0, 0]], "relaxed_in": "r²SCAN", "starting_structure": "a calculated one from the Materials Project"}, "values": {"unscreened_plasma_energy_of_free_electrons_eV": 7.57, "least_unscreened_plasma_energy_over_polarisations_eV": 6.52, "polarisation_of_plasmon_and_onset": "across c", "lowest_plasmon_eV": 15.25, "interband_onset_eV": null, "reflectance_percent": {"450 nm": 59, "550 nm": 59, "633 nm": 66, "650 nm": 67}, "permittivity_at_633_nm": {"ε1": -7.3, "ε2": 20}, "dip_in_reflectance": {"wavelength_nm": 520, "reflectance_percent": 56}, "interband_ε2": {"0.5 eV": 6.5, "0.75 eV": 8.8, "1 eV": 14, "1.25 eV": 23, "1.5 eV": 21, "2 eV": 19, "3 eV": 14, "5 eV": 4.5}, "plasmonic_quality_−ε1/ε2_at_633_nm": 0.36, "colour_CIELAB": {"L*": 82, "a*": 5, "b*": 1, "C*": 5}, "sunlight_absorbed_by_an_opaque_piece_percent": 32, "daylight_through_a_10_nm_film_percent": 23, "width_of_hyperbolic_range_eV": 0.0, "absorption_of_a_small_sphere_in_water_um2_per_um3": {"400 to 700 nm": 15, "700 to 1350 nm": 4.5}, "mean_interband_ε2_from_800_to_2500_nm": 16}, "ground_state": {"method": "r²SCAN", "program": "dft", "energy_above_hull_meV_per_atom": 14, "magnetic_order": "none"}, "notes_on_the_results": {"notes": ["The free electrons' plasma energy is 7.57 eV (8.0 across c and 6.5 along c). The plasmon is given for light polarised across c, where the crystal conducts best. That polarisation's ε₁ first rises through zero at 5.98 eV, but with an ε₂ of 3.7 that is too damped to count as a plasmon. With such a loss a zero counts only if its width is under a fifth of its energy, and this one's is 3.24 eV. The lowest zero that is sharp, or has little loss, is the plasmon at 15.25 eV.", "Up to 8 eV, the mean ε₂ of the transitions between bands has a local peak of 26 at 1.4 eV. For light polarised across c, the ε₂ of the transitions between bands is already over 1 at 0.3 eV, the lowest energy that is looked at, so no onset is given. A clear window, in which it stays under 1 just above the plasmon, is looked for only where the plasmon lies under 5 eV.", "At 633 nm, by axis, ε is −12 + 14i across c and 2.7 + 31i along c. Depending on the polarisation, it reflects 69% across c and 59% along c, a contrast of 10 points.", "The absorption of a small sphere of it in water has no strong, clear peak between 0.5 and 5 eV, but rises to 113 μm² per μm³ by 5 eV. The sphere's plasmon needs ε₁ near −3.5 and a small ε₂.", "From 1.34 eV to 2.15 eV, ε₁ is negative for one polarisation and positive for another, and that is the widest of several such stretches. But to count as hyperbolic it has to be larger in size than ε₂ in both, and no such range is 0.05 eV wide. Within that stretch it comes nearest at 1.59 eV, where ε is −21 + 22i across c and 14 + 20i along c.", "The remaining notes are on the crystal's structure and ground state.", "The crystal lies 14 meV per atom above another structure of this formula, one built by analogy in space group Cmc2_1."]}, "run_times": {"this_property": ["r²SCAN single point with independent-particle optics (3 atoms, 1,200 k-points, 16 empty bands): 69 s on 4 vCPUs (AMD EPYC)."]}}